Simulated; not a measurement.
{"formula": "Y3BiO3", "space_group": "C2/m", "property": "relaxed structure and formation energy", "method": {"name": "r²SCAN", "program": "dft", "known_error": "On oxides and halides in our tests, it missed measured formation enthalpies by 0.07 eV per atom and volumes by 1% on average. Its competing phases and elements may have used any of our builds. Put on one zero, their energies agreed within 0.13 meV per atom in nine of ten, but about one magnetic run in fifty ended in another state."}, "notes": ["A learned potential took the relaxation's first steps, and DFT finished it. No distortion of lower symmetry was looked for, except any that an order of spins or orbitals brings, so the crystal may be unstable against one.", "The values with spin–orbit coupling rest on a further run, with no atom moved. All the others leave it out.", "The hull is built from a list of measured and predicted phases of these elements, in the same method. Most of those were relaxed by a learned potential and then loosely by DFT, which in a few left the potential's cell as it was.", "In our tests the cohesive energies of 22 transition metals missed by 0.4 eV per atom on average, and a compound carries its elements' errors in proportion.", "Without spin–orbit coupling, which lowers free atoms of Tl, Pb, Bi and Po, the cohesive energy is too high.", "A label such as Y1 counts that element's sites, in the structure's order.", "The formation energy is relative to hcp Y (ferromagnetic in r²SCAN, unlike the real metal; the moments lower that metal by about 40 meV per Y atom), rhombohedral Bi and O₂ molecules.", "Our list of phases has no other structure of this formula, so none was compared."], "caution": "Some of these results are doubtful; see the notes after them.", "structure": {"cell": {"a": 13.114, "b": 3.897, "c": 11.737, "beta": 118.43}, "sites": [["Y", "4i", 0.1221, 0, 0.4403], ["Y", "4i", 0.1291, 0, 0.9038], ["Y", "4i", 0.3459, 0, 0.795], ["Bi", "4i", 0.3815, 0, 0.3197], ["O", "4i", 0.0623, 0, 0.1911], ["O", "4i", 0.3108, 0, 0.5922], ["O", "4i", 0.3374, 0, 0.9857]], "relaxed_in": "r²SCAN", "before_relaxation": {"source": "a guess, made by putting other elements into another crystal's structure, and relaxing or resizing it with learned potentials", "space_group": "C2/m", "cell": {"a": 13.342, "b": 3.834, "c": 11.902, "beta": 118.5}, "sites": [["Y", "4i", 0.1237, 0, 0.4377], ["Y", "4i", 0.1274, 0, 0.9039], ["Y", "4i", 0.3427, 0, 0.794], ["Bi", "4i", 0.3852, 0, 0.3227], ["O", "4i", 0.0631, 0, 0.1929], ["O", "4i", 0.3086, 0, 0.5931], ["O", "4i", 0.3329, 0, 0.9824]]}}, "values": {"formation_energy_eV_per_atom": -3.052, "energy_above_hull_meV_per_atom": 36, "cohesive_energy_eV_per_atom": 6.36, "band_gap_eV": 0.48, "gap_is_direct": false, "least_direct_gap_eV": 1.02, "density_g_per_cm3": 6.59, "volume_Å3_per_atom": 18.84, "magnetic_order": "none", "formation_energy_with_spin_orbit_eV_per_atom": -3.042, "band_gap_with_spin_orbit_eV": 0.47, "least_direct_gap_with_spin_orbit_eV": 0.95, "dimensions_of_bonding": 3, "is_polar": false, "nearest_neighbours_Å": {"Y–O": 2.2, "Y–Bi": 3.22}, "neighbours": {"Y1": "4 O (2 at 2.24, 1 at 2.26 and 1 at 2.64 Å) and 4 Bi (2 at 3.39 and 2 at 3.44 Å)", "Y2": "4 O (1 at 2.21, 2 at 2.26 and 1 at 2.43 Å) and 2 Bi at 3.22 Å [YO₄, with angles of 84, 99, 119 and 174°]", "Y3": "4 O (1 at 2.20, 2 at 2.25 and 1 at 2.29 Å) and 2 Bi at 3.27 Å [YO₄, with angles of 85, 102, 120 and 167°]", "Bi": "8 Y at 3.22 to 3.44 Å", "O1": "4 Y (1 at 2.21, 2 at 2.25 and 1 at 2.64 Å)", "O2": "4 Y (1 at 2.20, 2 at 2.24 and 1 at 2.26 Å)", "O3": "4 Y (2 at 2.26, 1 at 2.29 and 1 at 2.43 Å)"}, "shortest_distances_of_other_pairs_Å": {"Y–Y": 3.48, "Bi–Bi": 3.88}, "lowest_mixture_of_other_formulas": [{"formula": "Y2O3", "space_group": "Ia-3", "share_of_atoms": 0.714, "formation_energy_eV_per_atom": -3.871, "structure_is_from": "the Materials Project"}, {"formula": "YBi", "space_group": "Fm-3m", "share_of_atoms": 0.286, "formation_energy_eV_per_atom": -1.128, "structure_is_from": "the Materials Project"}], "energy_above_that_mixture_meV_per_atom": 36}, "notes_on_the_results": {"notes": ["With a gap as narrow as this crystal's, r²SCAN can put the wrong valley lowest, as it does in Ge.", "Through its 4 O, Y1 shares edges with 4 Y, and corners with 4 Y (Y–O–Y 103 to 121°). Through their 4 O, Y2 and Y3 each share edges with 2 Y, and corners with 8 Y (Y–O–Y 101 to 120°). That count leaves out Bi.", "The relaxed crystal is itself among the listed phases, one built by analogy with a form of Gd₃BiO₃.", "No moments survive from a start with parallel spins.", "The band gap is indirect, from the zone-boundary point k = (0, 0, 0.5) to a point near k = (1, 0.33, 0). The least direct gap lies at the zone-boundary point k = (1, 0, 0). Here k is in the reciprocal axes of the conventional cell.", "In r²SCAN, a gap as narrow as this crystal's is often half the real one, or less."]}, "run_times": {"relaxation_and_ground_state": ["The learned potential PET-MAD, first guess at the structure, which DFT may not use (14 atoms): 14 s on 4 vCPUs (AMD EPYC).", "r²SCAN single point, 2 runs (14 atoms): 10 s (54 k-points) and 12 s (36 k-points, spin-polarised) on 4 vCPUs (AMD EPYC).", "r²SCAN single point (14 atoms, 160 k-points): 8 s on 16 vCPUs (AMD EPYC).", "r²SCAN relaxation (14 atoms, 80 k-points, 6 steps): 10 s on 16 vCPUs (AMD EPYC).", "r²SCAN single point with band energies, 2 runs (14 atoms, 108 k-points): 8 s (bands at 34 k-points) and 15 s (bands at 158 k-points) on 16 vCPUs (AMD EPYC).", "r²SCAN+SOC single point with band energies (14 atoms, 54 k-points, bands at 11 k-points): 11 s on 16 vCPUs (AMD EPYC).", "Together these used 16 vCPU-minutes."]}}